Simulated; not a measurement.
{"formula": "In2Se2S", "space_group": "I4_1md", "property": "point defect", "of": {"defect": "interstitial S"}, "method": {"name": "HSE06 supercell at one k-point, with the atoms held where r²SCAN+rVV10 left them after a search in PBEsol, and corrected for its size", "program": "VASP 6.6.1, with our DFT code for the band gap and the permittivities, and pydefect 0.10.1 for the correction", "known_error": "This sort of defect wasn't checked systematically, but donors' levels deeper than 0.1 eV were 0.3 eV from measured ones on average, and anion vacancies' 0.5 eV."}, "notes": ["Charges from +2 to −2 were calculated, in a supercell of 50 atoms whose images lie 12.0 Å apart. There, at one mean-value k-point, away from Γ, VASP relaxed 16 defect structures with PBEsol, and then, with r²SCAN+rVV10, the best at each charge that the defect held. A relaxation stops, often at its first step in the second functional, once it is predicted to gain under 4 meV more in the first or 8 meV in the second, and that gain is counted. One that runs out of steps may have up to 50 meV left. The size correction (after Kumagai and Oba) uses a static permittivity of 7.1 to 8.3 by axis.", "Only its likeliest places were calculated, so a lower one may have been missed. Only the nearest neighbours are listed, so longer bonds may be left out.", "The remaining notes are on the crystal's structure and ground state.", "The gap in r²SCAN+rVV10 is typically 20 to 30% too narrow, by our tests."], "caution": "Some of these results are doubtful; see the notes after them.", "values": {"host_band_gap_eV": 2.35, "stable_charges": [2, 0, -2], "transition_levels": [{"charges": "+2/0", "above_valence_band_eV": 0.18, "below_conduction_band_eV": 2.17}, {"charges": "0/-2", "above_valence_band_eV": 2.0, "below_conduction_band_eV": 0.35}]}, "structure": {"cell": {"a": 7.421, "c": 11.952}, "sites": [["In", "8b", 0, 0.2388, 0], ["Se", "8b", 0, 0.24, 0.2171], ["S", "4a", 0, 0, 0.6297]], "relaxed_in": "r²SCAN+rVV10", "starting_structure": "a calculated one from the Alexandria database"}, "ground_state": {"method": "r²SCAN+rVV10", "program": "our DFT code", "energy_above_hull_meV_per_atom": 86, "magnetic_order": "none"}, "notes_on_the_results": {"notes": ["VASP then ran HSE06 on five of the defect's structures and on the perfect cell, with the atoms held. Those are the states that were stable in r²SCAN or might become so, and the hybrid hasn't tested any other charge. The valence-band top is the perfect cell's highest level, moved by r²SCAN's step from its k-point to the true top, and the gap of 2.4 eV is HSE06's by our DFT code.", "As the Fermi level rises through the gap, the defect's charge goes from +2 to 0, then −2. (+2/0) lies 0.18 eV above the valence-band top and 2.17 eV below the conduction-band bottom. It takes more than one electron at once (negative U), and there the charge +1 lies 0.36 eV higher. (0/−2) lies 2.00 eV above the valence-band top and 0.35 eV below the conduction-band bottom. It takes more than one electron at once (negative U), and there the charge −1 lies 0.39 eV higher.", "Counting from the valence-band top, the study from r²SCAN+rVV10's energies, in the same gap, has (+2/0) at 0.08 eV; (0/−2) at 1.81 eV.", "At a charge of −2, it has 3 In at 2.51 to 2.78 Å, and one S atom has moved 2.1 Å away from it. At a charge of 0, it has 1 S at 2.09 Å and 1 In at 2.45 Å, and one S atom has moved 1.0 Å away from it. At a charge of +2, it has 2 S at 2.06 to 2.14 Å, and one S atom has moved 1.5 Å towards it.", "At a charge of +2 at least one starting structure didn't settle, or rearranged the whole cell, and is left out. That near the valence-band top, and at so high a charge, (+2/0) may not lie in the gap at all, given the error of the correction for the cell's size."]}, "run_times": {"this_property": ["Our DFT code, r²SCAN single point, 2 runs (10 atoms): 5 s (3×3×3 k-mesh) and 13 s (5×5×5 k-mesh) on 4 vCPUs (Intel Xeon).", "Our DFT code, r²SCAN single point with band energies, 4 runs (10 atoms): from 9 s (3×3×3 k-mesh, bands at 8 k-points) to 32 s (3×3×3 k-mesh, bands at 42 k-points) on 4 vCPUs (Intel Xeon), summing to 72 s.", "Our DFT code, HSE06 single point with band energies (10 atoms, 3×3×3 k-mesh, bands at 2 k-points): 61 s on 16 vCPUs (AMD EPYC).", "Our DFT code, r²SCAN DFPT Γ-point phonons, permittivity and Born charges with their ground state (10 atoms, 75 k-points, further k-points of its own for the field's response): 85 s on 4 vCPUs (AMD EPYC 9R45).", "pydefect, finite-size charge corrections, 19 runs: 2 to 4 s each on 4 vCPUs, summing to 44 s.", "Its runs, timed or not, include those on the perfect crystal, and the semilocal search for the defect's structures."]}}